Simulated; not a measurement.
{"title": "Selective deposition: a molecule's loss from a full layer of SiMe₃(NMe₂) [(dimethylamino)trimethylsilane] on amorphous HfO₂ with 6.7 OH per nm², by H₂O [water]", "notation": "A star marks what is bound to the surface. Where an atom or a bond is called the face's, it may be the layer's.", "scope": "Only a few sorts of loss were searched, and “the by-product” is whatever leaves the layer. No other isomer of what leaves was searched.", "series": [{"series": "Selective deposition: a molecule's loss from a layer of SiMe₃(NMe₂) [(dimethylamino)trimethylsilane] on each surface, by H₂O [water]", "what_changes": "the surface"}, {"series": "Selective deposition: a molecule's loss from a layer of each inhibitor on amorphous HfO₂ with 6.7 OH per nm², by H₂O [water]", "what_changes": "the inhibitor"}, {"series": "Selective deposition: a molecule's loss from a layer of SiMe₃(NMe₂) [(dimethylamino)trimethylsilane] on amorphous HfO₂ with 6.7 OH per nm², by each co-reactant", "what_changes": "the co-reactant"}], "method": {"slab": "The slab was cut from a glass that the learned potential PET-MAD-S 1.6 quenched from the melt, and that r²SCAN+rVV10 relaxed to zero stress. Its lower part is held, and carries three split water molecules. That potential placed the water, and annealed the slab, and r²SCAN+rVV10 then chose among several forms. It carries a layer of SiC₃H₉ from SiMe₃(NMe₂), held by Si–O bonds, in place of some of the face's H (SiMe₃(NMe₂) + H* → SiC₃H₉* + C₂H₇N), with 3 in the cell, or 2.5 per nm². Learned potentials proposed that packing, and it's full by our own criterion. For each sort of loss up to three molecules were tried, from the half that the potential finds better held (or the nearest pairs, for a disulfide), and the easiest is given. A weaker one may go sooner, and the last ones later. For this record DFT relaxed all but the 49 held atoms of the slab's 141 (Hf₂₈Si₃C₉H₃₈O₆₃), in a periodic cell of 11.05 by 10.82 Å at 92° (1.19 nm²) that is 32.5 Å high.", "dft": "Plane-wave PAW DFT, with a cutoff of 540 eV (around which the plane waves fade out), the Γ point alone, Gaussian smearing of 0.01 eV and a dipole correction. Each gas is one molecule in a box, at the same cutoff. Structures were converged on r²SCAN+rVV10's own forces, to 0.03 eV/Å unless a doubt says otherwise, by our optimiser, in which a learned potential only chooses the next point. Each energy is then a single point with a search for lower electronic states, magnetic ones included. The values in HSE06-D3(BJ), optB88-vdW, rev-vdW-DF2 and ωB97M-V are such single points on r²SCAN+rVV10's structures, and not those methods' own minima or saddles.", "search_for_poses": "The bound state is the lowest unreacted one that the searches for reactions met, so only places near the reacting sites were tried.", "search_for_reactions": "The sorts of reaction were chosen by rule, from the molecule's groups and the face's sites. Each was searched with the potential PET-MAD (PET-MAD-S 1.6, learned from r²SCAN without spin), with D3(BJ) added, from many docked starts at a few sites of each kind, by climbing from half-made bonds and by driving them. DFT followed the likeliest paths of the likeliest sorts, going by their tops and by how firmly their products are held. A product is its own path's, and a lower one may lie at another site. A saddle has a negative curvature in DFT, and was followed down on both sides. No barrier was searched for between the gas, the bound state and a path's own start. A lower path, or another reaction altogether, may exist.", "warnings": "The optimiser's points go through the program's interface for dynamics, which can warn of a trajectory's energy whenever the search jumps to an unrelated structure. A real change of electronic state at a given structure shows against its single point, and is then listed as a doubt.", "states": "All of these are r²SCAN+rVV10's, unless a key names another method. An atom's number is its place in the cell, and a bonded neighbour is any atom within about 1.3 times the sum of the covalent radii, which at a saddle can be a mere contact. Energies count from the surface before the step, with any arriving gas far away. An imaginary wavenumber is from DFT's curvature along a direction that the optimiser's model gave, so its size is a lower limit. A slab's gap and edges are those of the whole thin slab at its k-points, surface states and underside included, so they aren't the material's own. Where a molecule has no bound empty level, its LUMO is a state of its box. The dipole is the whole cell's, and is positive where its positive end is on top. Lists of vibrations hold the other atoms still, and so can give a smaller imaginary one. Positions are those of the molecule and the atoms that hold it, with the vacuum along +z."}, "known_errors": ["This method's transition states missed our check against measurements: r²SCAN+rVV10 put 18 of 19, mostly of small molecules on silicon and metals, lower against the gas than experiments do, and was off by 0.38 eV on average (76% of their mean size, or 3.7 decades in a rate at 250 °C), and rev-vdW-DF2 by 0.30 eV (59%). A second check judged r²SCAN+rVV10's mean errors by pass marks that we fixed beforehand. Its measurements are mostly of small molecules, and its desorptions mostly of weakly bound ones, near 200 K. The 55 free-energy barriers to desorption from metals were 22% off, mostly too high, which passes, but is no better than guessing one value for all (rev-vdW-DF2 was 30% off, mostly too low, and misses). Without Au and Ag r²SCAN+rVV10's error is 32%, which would miss. The 31 on bare oxides and graphite were 18% off, which passes (rev-vdW-DF2 was 29% off, and misses). The 20 prefactors of desorption were 1.5 decades off, mostly too high, which only just passes, but is no better than guessing one value for all. The 16 free-energy barriers to a first reaction on metals were 26% off, mostly too low, which misses (rev-vdW-DF2 was 26% off, mostly too low, and misses). The 14 free-energy barriers to a layer's decomposition on metals were 51% off, mostly too high, which misses, and is no better than guessing one value for all (rev-vdW-DF2 was 50% off, and misses). The worst was four times too high, in a perfect layer that left its fragments no free site, and 3 more layers gave no value. The 10 chances that a precursor reacts at a collision were 4.2 decades off, too high in 8, which misses, and is no better than guessing one value for all (rev-vdW-DF2 was 4.0 decades off, too high in 8, and misses). About half of those references are our estimates from the dose that saturates a face, whereas the calculation is for its best site. The 12 chances that H₂ or CH₄ reacts at a collision with a metal were 1.6 decades off, too high in 12, which passes (rev-vdW-DF2 was 1.0 decades off, too high in 10, and passes). The 43 full layers' densities were 27% off, which misses. On metals the outcome was right for 42 of 43 molecules that react on heating, and 18 of 27 that leave whole, which misses. Another 5 of its slowest cases hadn't ended. No rate was checked for a precursor of Mo, Ru or Hf, on a native oxide, or for any precursor on a layer.", "Outside the rates, energies are electronic ones, extrapolated to no smearing, with no zero-point, thermal or entropy terms and no spin–orbit coupling. They hold for this slab and coverage, and the slab's size wasn't varied for this case.", "The layer is one small, perfect patch, and its neighbours' rearranging adds noise to every energy. A molecule beside a gap, a step or an earlier loss may go much sooner. One that has made further bonds to the face or to its neighbours, which this layer leaves out, may go much later.", "These are calculated steps on ideal slabs, and no forecast of whether or where a film grows, even where the methods agree. A rule that we built on such steps called 22 of 50 published cases of selective deposition rightly (44%), where always saying “no selectivity” gets 25."], "doubts": ["This is one patch of 1.2 nm² of one glass, whose sites differ from each other and from other patches'."], "binding": {"value": {"quantity": "adsorption energy, which is negative where it binds. With its sign turned it's the barrier to desorption, if none lies in the way of adsorption", "eV": {"r²SCAN+rVV10": -1.02, "HSE06-D3(BJ)": -0.88, "optB88-vdW": -0.95, "rev-vdW-DF2": -0.85, "ωB97M-V": -1.02}, "agreement": "The slab's 5 methods with dispersion agree on the sign, and span 0.17 eV, or 17% of r²SCAN+rVV10's value."}, "held_by": "1 bond between its O and the face's Hf and 2 hydrogen bonds between its H and the face's O", "shortest_distances_Å": {"its O to the face's Hf": 2.38, "its H to the face's O": 1.83}, "states": {"the surface alone": {"bonded_neighbours_Å": {"O68": "Hf84 2.03, Hf48 2.11, Hf64 2.17", "Hf71": "O99 1.98, O80 2.05, O56 2.06, O70 2.15, O61 2.20, O67 2.20"}, "bader_charges_e": {"O68": -1.35, "Hf71": 2.71}, "gap_eV": {"r²SCAN+rVV10": 4.38, "HSE06-D3(BJ)": 5.4}, "band_edges_from_the_vacuum_eV": {"r²SCAN+rVV10": {"highest_filled": -5.55, "lowest_empty": -1.18}, "HSE06-D3(BJ)": {"highest_filled": -6.24, "lowest_empty": -0.84}}, "dipole_e_Å": 0.6}, "the free molecule": {"bonded_neighbours_Å": {"O142": "H143 0.96, H144 0.96", "H143": "O142 0.96"}, "bader_charges_e": {"O142": -1.13, "H143": 0.57}, "homo_lumo_gap_eV": {"r²SCAN+rVV10": 7.22, "HSE06-D3(BJ)": 7.97}}, "the bound molecule": {"bonded_neighbours_Å": {"O68": "Hf84 2.07, Hf48 2.13, Hf64 2.23", "Hf71": "O99 1.97, O80 2.08, O56 2.13, O70 2.16, O67 2.23, O61 2.25, O142 2.38", "O142": "H144 0.97, H143 0.98, Hf71 2.38", "H143": "O142 0.98"}, "bader_charges_e": {"O68": -1.38, "Hf71": 2.75, "O142": -1.24, "H143": 0.64, "sum over the atoms from the gas": -0.01}, "gap_eV": {"r²SCAN+rVV10": 4.38, "HSE06-D3(BJ)": 5.42}, "dipole_e_Å": 0.59}}, "vibrations": {"method": "r²SCAN+rVV10, harmonic, with imaginary wavenumbers written as negative", "moving_atoms": "H2O2", "zero_point_energy_less_the_reactants_eV": 0.11, "wavenumbers_per_cm": [3711, 3371, 1640, 739, 624, 565, 458, 401, 354, 279, 214, 181]}, "positions_Å": "Hf48 3.39 7.98 12.18; O56 6.77 6.86 13.45; O61 8.27 4.71 14.84; Hf64 2.24 10.10 14.76; O67 7.95 8.77 14.90; O68 3.06 8.09 14.28; O70 5.81 5.29 15.91; Hf71 7.41 6.69 15.48; O80 9.48 6.86 15.57; Hf84 1.87 6.82 15.39; O99 7.39 6.88 17.45; O142 5.44 7.99 15.74; H143 4.69 7.97 15.10; H144 5.52 8.91 16.04"}, "reactions": [{"sort": "the group's replacement by the co-reactant", "equation": "C₃H₉OSi* + H₂O → C₃H₁₀OSi + OH*", "reacting_bonds": {"where_the_path's_search_began": "at a Hf atom bonded to six O, for the first molecule that was tried", "bonds_to_form": ["H143–O102", "O142–Hf55"], "bonds_to_break": ["O142–H143"], "bonds_free_to_break_or_stay": ["O102–Hf55"]}, "outcome": "One saddle was found on the path.", "values": [{"quantity": "barrier, from the bound molecule to the highest saddle", "eV": {"r²SCAN+rVV10": 1.08, "HSE06-D3(BJ)": 1.09, "optB88-vdW": 1.07, "rev-vdW-DF2": 0.99, "ωB97M-V": 1.17}, "agreement": "The slab's 5 methods with dispersion span 0.18 eV, or 17% of r²SCAN+rVV10's value."}, {"quantity": "energy of the highest saddle, from the reactants apart", "eV": {"r²SCAN+rVV10": 0.07, "HSE06-D3(BJ)": 0.21, "optB88-vdW": 0.12, "rev-vdW-DF2": 0.14, "ωB97M-V": 0.15}, "agreement": "The slab's 5 methods with dispersion agree on the sign, and span 0.14 eV, about a value near zero."}, {"quantity": "reaction energy with all the products on the surface, from the reactants apart", "eV": {"r²SCAN+rVV10": -0.19, "HSE06-D3(BJ)": -0.12, "optB88-vdW": -0.14, "rev-vdW-DF2": -0.17, "ωB97M-V": -0.11}, "agreement": "The slab's 5 methods with dispersion agree on the sign, and span 0.08 eV, or 42% of r²SCAN+rVV10's value."}, {"quantity": "reaction energy with the by-product in the gas, from the reactants apart", "eV": {"r²SCAN+rVV10": 0.47, "HSE06-D3(BJ)": 0.62, "optB88-vdW": 0.6, "rev-vdW-DF2": 0.45, "ωB97M-V": 0.55}, "agreement": "The slab's 5 methods with dispersion agree on the sign, and span 0.17 eV, or 36% of r²SCAN+rVV10's value."}, {"quantity": "desorption energy of the by-product, which includes the surface's relaxation afterwards, with no barrier searched for", "eV": {"r²SCAN+rVV10": 0.66, "HSE06-D3(BJ)": 0.74, "optB88-vdW": 0.74, "rev-vdW-DF2": 0.62, "ωB97M-V": 0.66}, "agreement": "The slab's 5 methods with dispersion agree on the sign, and span 0.12 eV, or 18% of r²SCAN+rVV10's value."}], "states": [{"state": "the path's start", "is": "a minimum", "energy_eV": -0.62, "lengths_Å": {"H143–O102": 2.35, "O142–Hf55": 2.21, "O142–H143": 0.96, "O102–Hf55": 2.03}}, {"state": "the saddle", "is": "a saddle", "energy_eV": 0.07, "lengths_Å": {"H143–O102": 1.13, "O142–Hf55": 2.08, "O142–H143": 1.27, "O102–Hf55": 2.43}, "angles_deg": {"O142–H143–O102": 148, "Hf55–O102–H143": 69, "H143–O142–Hf55": 82, "O102–Hf55–O142": 61}, "imaginary_wavenumber_per_cm": 269, "bonded_neighbours_Å": {"Hf55": "O81 2.05, O142 2.08, O70 2.13, O94 2.14, O72 2.17, O97 2.22, O102 2.43, H143 2.28", "O102": "H143 1.13, Si129 1.66, Hf55 2.43", "O142": "H144 0.99, Hf55 2.08", "H143": "O102 1.13, Hf55 2.28"}, "bader_charges_e": {"Hf55": 2.76, "O102": -1.53, "O142": -1.32, "H143": 0.64}, "gap_eV": {"r²SCAN+rVV10": 4.36, "HSE06-D3(BJ)": 5.35}, "dipole_e_Å": 0.61}, {"state": "the path's end", "is": "a minimum", "energy_eV": -0.19, "lengths_Å": {"H143–O102": 0.99, "O142–Hf55": 1.99, "O142–H143": 1.68, "O102–Hf55": 3.97}, "bonded_neighbours_Å": {"Hf55": "O142 1.99, O70 2.04, O81 2.07, O94 2.17, O72 2.17, O97 2.18", "O102": "H143 0.99, Si129 1.64", "O142": "H144 0.98, Hf55 1.99", "H143": "O102 0.99"}, "bader_charges_e": {"Hf55": 2.73, "O102": -1.51, "O142": -1.3, "H143": 0.64}, "gap_eV": {"r²SCAN+rVV10": 4.34, "HSE06-D3(BJ)": 5.42}, "dipole_e_Å": 0.3}, {"state": "the surface after the step", "is": "a minimum", "lengths_Å": {"O142–Hf55": 1.95}, "bonded_neighbours_Å": {"Hf55": "O142 1.95, O70 2.04, O81 2.09, O94 2.17, O72 2.18, O97 2.19", "O142": "H144 0.98, Hf55 1.95"}, "bader_charges_e": {"Hf55": 2.72, "O142": -1.28}, "gap_eV": {"r²SCAN+rVV10": 4.33, "HSE06-D3(BJ)": 5.36}, "band_edges_from_the_vacuum_eV": {"r²SCAN+rVV10": {"highest_filled": -5.63, "lowest_empty": -1.31}, "HSE06-D3(BJ)": {"highest_filled": -6.33, "lowest_empty": -0.97}}, "dipole_e_Å": 0.53}, {"state": "the leaving gas", "is": "a molecule of SiC₃H₁₀O", "lengths_Å": {"H143–O102": 0.96}, "bonded_neighbours_Å": {"O102": "H143 0.96, Si129 1.66", "H143": "O102 0.96"}, "bader_charges_e": {"O102": -1.43, "H143": 0.58}, "homo_lumo_gap_eV": {"r²SCAN+rVV10": 6.59, "HSE06-D3(BJ)": 6.97}}], "vibrations_at_its_top": {"method": "r²SCAN+rVV10, harmonic, with imaginary wavenumbers written as negative", "moving_atoms": "C3H12O3Si", "zero_point_energy_less_the_reactants_eV": 0.01, "wavenumbers_per_cm": [3867, 3132, 3128, 3100, 3099, 3097, 3094, 3082, 3023, 3015, 3009, 1737, 1467, 1460, 1454, 1447, 1444, 1440, 1274, 1266, 1266, 1262, 1019, 1008, 923, 850, 848, 820, 760, 753, 741, 682, 674, 661, 655, 620, 594, 512, 382, 359, 328, 281, 267, 223, 214, 197, 179, 174, 156, 148, 134, 127, 103, 78, 67, 41, -246]}, "positions_Å": {"the saddle": "Hf55 4.09 4.95 17.13; O102 3.61 5.15 19.50; Si129 3.21 5.91 20.92; C130 2.21 4.79 22.04; H131 1.98 5.33 22.96; H132 1.28 4.47 21.59; H133 2.79 3.91 22.31; C134 4.81 6.34 21.78; H135 5.44 6.97 21.16; H136 5.37 5.43 22.02; H137 4.62 6.86 22.72; C138 2.27 7.50 20.59; H139 1.31 7.35 20.08; H140 2.87 8.20 20.01; H141 2.04 7.99 21.54; O142 5.63 5.46 18.43; H143 4.69 5.40 19.28; H144 6.31 6.14 18.18", "the surface after the step": "Hf55 4.19 4.88 16.91; O70 5.78 5.47 15.79; O72 5.11 2.97 17.40; O81 3.20 5.23 15.11; O94 2.90 6.59 17.22; O97 2.52 3.48 17.17; O142 5.07 5.59 18.50; H144 5.85 6.17 18.36"}}, {"sort": "the group's removal with the co-reactant", "equation": "C₃H₉Si* + H₂O → C₃H₁₀OSi + H*", "reacting_bonds": {"where_the_path's_search_began": "with its proton passed on by an OH bonded to two Hf, for the first molecule that was tried", "bonds_to_form": ["Si129–O142", "H143–O94", "H95–O102"], "bonds_to_break": ["O142–H143", "Si129–O102", "O94–H95"]}, "outcome": "Three saddles were found on the path.", "doubts": ["Some of these results are doubtful; see the notes after them."], "values": [{"quantity": "barrier, from the bound molecule to the highest saddle", "eV": {"r²SCAN+rVV10": 1.83, "HSE06-D3(BJ)": 1.8, "optB88-vdW": 1.83, "rev-vdW-DF2": 1.71, "ωB97M-V": 2.02}, "agreement": "The slab's 5 methods with dispersion span 0.31 eV, or 17% of r²SCAN+rVV10's value."}, {"quantity": "energy of the highest saddle, from the reactants apart", "eV": {"r²SCAN+rVV10": 0.81, "HSE06-D3(BJ)": 0.92, "optB88-vdW": 0.88, "rev-vdW-DF2": 0.86, "ωB97M-V": 0.99}, "agreement": "The slab's 5 methods with dispersion agree on the sign, and span 0.18 eV, or 22% of r²SCAN+rVV10's value."}, {"quantity": "reaction energy with all the products on the surface, from the reactants apart", "eV": {"r²SCAN+rVV10": -0.32, "HSE06-D3(BJ)": -0.24, "optB88-vdW": -0.31, "rev-vdW-DF2": -0.29, "ωB97M-V": -0.24}, "agreement": "The slab's 5 methods with dispersion agree on the sign, and span 0.08 eV, or 25% of r²SCAN+rVV10's value."}, {"quantity": "reaction energy with the by-product in the gas, from the reactants apart", "eV": {"r²SCAN+rVV10": 0.43, "HSE06-D3(BJ)": 0.59, "optB88-vdW": 0.56, "rev-vdW-DF2": 0.41, "ωB97M-V": 0.51}, "agreement": "The slab's 5 methods with dispersion agree on the sign, and span 0.18 eV, or 42% of r²SCAN+rVV10's value."}, {"quantity": "desorption energy of the by-product, which includes the surface's relaxation afterwards, with no barrier searched for", "eV": {"r²SCAN+rVV10": 0.75, "HSE06-D3(BJ)": 0.83, "optB88-vdW": 0.86, "rev-vdW-DF2": 0.71, "ωB97M-V": 0.75}, "agreement": "The slab's 5 methods with dispersion agree on the sign, and span 0.15 eV, or 20% of r²SCAN+rVV10's value."}], "notes": ["Where two minima follow each other on the path, the saddle between them wasn't located. They can differ in conformation or in bonding."], "states": [{"state": "saddle 2", "is": "a saddle", "energy_eV": 0.81, "lengths_Å": {"Si129–O142": 2.0, "H143–O94": 1.17, "H95–O102": 0.97, "O142–H143": 1.24, "Si129–O102": 1.79, "O94–H95": 3.54}, "angles_deg": {"H143–O142–Si129": 113, "O102–Si129–O142": 77, "O142–H143–O94": 165, "H95–O94–H143": 70, "Si129–O102–H95": 107, "O94–H95–O102": 26}, "imaginary_wavenumber_per_cm": 282, "bonded_neighbours_Å": {"O94": "H143 1.17, Hf55 2.05, Hf84 2.07", "H95": "O102 0.97", "O102": "H95 0.97, Si129 1.79, Hf55 2.22", "Si129": "O102 1.79, O142 2.00, C134 1.88, C138 1.89, C130 1.93", "O142": "H144 0.96, H143 1.24, Si129 2.00", "H143": "O94 1.17, O142 1.24"}, "bader_charges_e": {"O94": -1.32, "H95": 0.6, "O102": -1.4, "Si129": 3.06, "O142": -1.31, "H143": 0.65}, "gap_eV": {"r²SCAN+rVV10": 4.36, "HSE06-D3(BJ)": 5.45}, "dipole_e_Å": 0.41}, {"state": "the path's end", "is": "a minimum", "energy_eV": -0.32, "lengths_Å": {"Si129–O142": 1.65, "H143–O94": 0.98, "H95–O102": 0.96, "O142–H143": 1.7, "Si129–O102": 4.13, "O94–H95": 3.56}, "bonded_neighbours_Å": {"O94": "H143 0.98, Hf84 2.09, Hf55 2.13", "H95": "O102 0.96", "O102": "H95 0.96, Hf55 2.07", "Si129": "O142 1.65, C130 1.86, C138 1.87, C134 1.87", "O142": "H144 0.98, Si129 1.65", "H143": "O94 0.98"}, "bader_charges_e": {"O94": -1.33, "H95": 0.56, "O102": -1.26, "Si129": 3.05, "O142": -1.49, "H143": 0.65}, "gap_eV": {"r²SCAN+rVV10": 4.36, "HSE06-D3(BJ)": 5.23}, "dipole_e_Å": 0.68}, {"state": "the surface after the step", "is": "a minimum", "lengths_Å": {"H143–O94": 0.96, "H95–O102": 0.96, "O94–H95": 3.5}, "bonded_neighbours_Å": {"O94": "H143 0.96, Hf84 2.11, Hf55 2.16", "H95": "O102 0.96", "O102": "H95 0.96, Hf55 2.02", "H143": "O94 0.96"}, "bader_charges_e": {"O94": -1.3, "H95": 0.56, "O102": -1.26, "H143": 0.61}, "gap_eV": {"r²SCAN+rVV10": 4.36, "HSE06-D3(BJ)": 5.33}, "band_edges_from_the_vacuum_eV": {"r²SCAN+rVV10": {"highest_filled": -5.58, "lowest_empty": -1.22}, "HSE06-D3(BJ)": {"highest_filled": -6.27, "lowest_empty": -0.94}}, "dipole_e_Å": 0.57}], "notes_on_the_results": {"doubts": ["The path's start lies 0.40 eV above the adsorbed complex. No path up to it was converged, so a higher saddle may lie there."]}}], "rates": {"about": "Rates are by transition-state theory, from each named method's energies on r²SCAN+rVV10's structures, with a value for each temperature. The spread is the range of the methods' logarithms. rev-vdW-DF2 and optB88-vdW are close kin, so their agreement shows little. Gases are ideal, with their translation, rigid rotation, symmetry number and spin. Calculated vibrations are r²SCAN+rVV10's harmonic ones, of the whole molecule and of the surface's light atoms that it engages. A small imaginary one counts as real, and any under 50 cm⁻¹ is raised to that. Estimated vibrations come from a rule of ours, which turns a gas's rigid motions into soft vibrations and is fitted to calculated ones, so their prefactors are only typical ones. On 919 calculated states, most of them outside that fit, it misses the free energy's thermal part by 12% on average (about 13-fold in a rate at 280 °C), and by far more with bulky ligands, so it's shifted to match a like calculated state where there is one. Every site is taken to cover 0.2 nm², to match the calculated one, to ignore its neighbours and to trap each molecule that strikes it while it's empty. Desorption follows from that by detailed balance. “At once” marks a constant over kT/h, about 10¹³ s⁻¹, where this theory fails and no spread is given. A reaction's rate is how fast an unreacted site is converted for good, if that were its only reaction. A layer's group that leaves as a molecule counts as lost only once it's in the gas. The rate includes the wait for a molecule, so it can't exceed the collisions, and methods that all reach that limit may still differ on the barrier. Tunnelling, other conformers and a weakly bound molecule's free gliding are left out, so the spread isn't the whole error. These are single steps on an ideal face, and not rates of growth.", "celsius": [150, 250, 350, 450], "gas_pressure_Pa": 10, "log10_collisions_with_a_site_per_second": [4.8, 4.7, 4.7, 4.7], "the_whole_molecule": {"vibrations": "calculated", "entropy_of_adsorption_J_per_mol_K_at_250_C_and_1_bar": -153, "desorption": {"log10_prefactor_per_second_at_250_C": 16.5, "arrhenius_activation_energy_eV_at_250_C": {"r²SCAN+rVV10": 0.91, "rev-vdW-DF2": 0.75, "optB88-vdW": 0.84, "HSE06-D3(BJ)": 0.77, "ωB97M-V": 0.92}, "log10_rate_constant_per_second": {"r²SCAN+rVV10": [5.7, 7.8, 9.2, 10.2], "rev-vdW-DF2": [7.6, 9.3, 10.5, 11.3], "optB88-vdW": [6.5, 8.4, 9.7, 10.6], "HSE06-D3(BJ)": [7.3, 9.1, 10.3, 11.1], "ωB97M-V": [5.6, 7.7, 9.1, 10.1], "spread": [2.0, 1.6, 1.4, 1.2]}}, "log10_share_of_sites_taken_if_it_did_not_react": {"r²SCAN+rVV10": [-1.0, -3.0, -4.5, -5.5], "rev-vdW-DF2": [-2.9, -4.6, -5.8, -6.6], "optB88-vdW": [-1.7, -3.7, -5.0, -6.0], "HSE06-D3(BJ)": [-2.5, -4.3, -5.6, -6.4], "ωB97M-V": [-0.9, -3.0, -4.4, -5.4], "spread": [2.0, 1.6, 1.4, 1.2]}}, "reactions": [{"equation": "C₃H₉OSi* + H₂O → C₃H₁₀OSi + OH*", "vibrations": "calculated", "over_its_transition_state_from_the_bound_molecule": {"log10_prefactor_per_second_at_250_C": 12.4, "arrhenius_activation_energy_eV_at_250_C": {"r²SCAN+rVV10": 0.97, "rev-vdW-DF2": 0.88, "optB88-vdW": 0.96, "HSE06-D3(BJ)": 0.97, "ωB97M-V": 1.06}, "log10_rate_constant_per_second": {"r²SCAN+rVV10": [0.9, 3.1, 4.6, 5.7], "rev-vdW-DF2": [2.0, 4.0, 5.3, 6.3], "optB88-vdW": [1.0, 3.2, 4.7, 5.8], "HSE06-D3(BJ)": [0.8, 3.1, 4.6, 5.6], "ωB97M-V": [-0.2, 2.2, 3.9, 5.1], "spread": [2.2, 1.8, 1.4, 1.2]}}, "log10_reverse_rate_constant_per_second": {"r²SCAN+rVV10": [9.0, 9.4, 9.7, 9.9], "rev-vdW-DF2": [8.4, 9.0, 9.3, 9.6], "optB88-vdW": [9.0, 9.4, 9.7, 9.9], "HSE06-D3(BJ)": [8.2, 8.8, 9.2, 9.5], "ωB97M-V": [9.1, 9.5, 9.8, 10.0], "spread": [0.9, 0.7, 0.6, 0.5]}, "desorption_of_its_by_product": {"log10_prefactor_per_second_at_250_C": 17.2, "arrhenius_activation_energy_eV_at_250_C": {"r²SCAN+rVV10": 0.56, "rev-vdW-DF2": 0.52, "optB88-vdW": 0.64, "HSE06-D3(BJ)": 0.64, "ωB97M-V": 0.56}, "log10_rate_constant_per_second": {"r²SCAN+rVV10": [10.5, 11.8, 12.6, "at once"], "rev-vdW-DF2": [11.0, 12.2, 13.0, "at once"], "optB88-vdW": [9.5, 11.0, 12.0, 12.7], "HSE06-D3(BJ)": [9.5, 11.0, 12.0, 12.7], "ωB97M-V": [10.5, 11.8, 12.6, "at once"], "spread": [1.5, 1.2, 1.0, null]}}, "log10_chance_that_a_colliding_molecule_reacts_before_it_leaves": {"r²SCAN+rVV10": [-4.8, -4.7, -4.6, -4.5], "rev-vdW-DF2": [-5.7, -5.4, -5.2, -5.0], "optB88-vdW": [-5.6, -5.2, -5.0, -4.9], "HSE06-D3(BJ)": [-6.5, -6.0, -5.7, -5.5], "ωB97M-V": [-5.8, -5.5, -5.2, -5.0], "spread": [1.7, 1.3, 1.1, 1.0]}, "log10_rate_per_site_per_second_if_it_were_the_only_reaction": {"r²SCAN+rVV10": [-0.1, 0.0, 0.1, 0.2], "rev-vdW-DF2": [-0.9, -0.7, -0.5, -0.3], "optB88-vdW": [-0.8, -0.5, -0.3, -0.2], "HSE06-D3(BJ)": [-1.7, -1.3, -1.0, -0.8], "ωB97M-V": [-1.1, -0.7, -0.5, -0.4], "spread": [1.6, 1.3, 1.1, 1.0]}}, {"equation": "C₃H₉Si* + H₂O → C₃H₁₀OSi + H*", "vibrations": "calculated and estimated", "over_its_transition_state_from_the_bound_molecule": {"log10_prefactor_per_second_at_250_C": 12.4, "log10_rate_constant_per_second": {"r²SCAN+rVV10": [-8.0, -4.1, -1.4, 0.5], "rev-vdW-DF2": [-6.6, -3.0, -0.5, 1.3], "optB88-vdW": [-8.0, -4.1, -1.4, 0.5], "HSE06-D3(BJ)": [-7.6, -3.8, -1.2, 0.7], "ωB97M-V": [-10.2, -5.9, -3.0, -0.8], "spread": [3.6, 2.9, 2.5, 2.1]}}, "log10_rate_per_site_per_second_if_it_were_the_only_reaction": {"r²SCAN+rVV10": [-8.9, -7.1, -5.9, -5.0], "rev-vdW-DF2": [-9.5, -7.6, -6.3, -5.4], "optB88-vdW": [-9.7, -7.8, -6.4, -5.5], "HSE06-D3(BJ)": [-10.2, -8.2, -6.8, -5.8], "ωB97M-V": [-11.1, -8.9, -7.4, -6.3], "spread": [2.2, 1.8, 1.5, 1.3]}}]}, "run_times": ["r²SCAN+rVV10 relaxation, with the learned potential PET-MAD choosing the steps, 11 runs (129 to 144 atoms): 68 to 158 s each on 16 vCPUs (AMD EPYC).", "r²SCAN+rVV10 single point, with a search for lower electronic states, 22 runs (129 to 144 atoms): 116 to 275 s each on 16 vCPUs (AMD EPYC).", "r²SCAN+rVV10 relaxation of a molecule in the DFT code, with the learned potential PET-MAD choosing the steps, 3 runs (3 to 15 atoms): 14 to 49 s each on 8 vCPUs (AMD EPYC, Intel Xeon).", "r²SCAN+rVV10 single point of a molecule in the DFT code, with a search for lower electronic states, 3 runs (3 to 15 atoms): 15 to 35 s each on 8 vCPUs (AMD EPYC).", "search for the step's paths with the learned potential PET-MAD and D3(BJ), 2 runs (144 atoms): 2,868 to 7,052 s each on 32 vCPUs (AMD EPYC, Intel Xeon).", "r²SCAN+rVV10 search for saddles and their ends in the DFT code, with the learned potential PET-MAD choosing the steps, 2 runs (144 atoms): 807 to 1,791 s each on 16 vCPUs (AMD EPYC, Intel Xeon).", "anneals by molecular dynamics, and relaxations with a learned potential, and not DFT, 2 runs (129 atoms): 47 to 85 s each on one shared H100.", "rev-vdW-DF2 single point of a molecule in the DFT code, with a search for lower electronic states, 3 runs (3 to 15 atoms): 9 to 35 s each on 8 vCPUs (AMD EPYC).", "optB88-vdW single point of a molecule in the DFT code, with a search for lower electronic states, 3 runs (3 to 15 atoms): 16 to 41 s each on 8 vCPUs (AMD EPYC).", "HSE06-D3(BJ) single point of a molecule in the DFT code, with a search for lower electronic states, 3 runs (3 to 15 atoms): 10 to 57 s each on 8 vCPUs (AMD EPYC).", "ωB97M-V single point of a molecule in the DFT code, with a search for lower electronic states, 3 runs (3 to 15 atoms): 44 to 145 s each on 8 vCPUs (AMD EPYC, Intel Xeon).", "rev-vdW-DF2 single point, with a search for lower electronic states (141 atoms): 77 s on 16 vCPUs (AMD EPYC).", "optB88-vdW single point, with a search for lower electronic states (141 atoms): 107 s on 16 vCPUs (AMD EPYC).", "HSE06-D3(BJ) single point, with a search for lower electronic states (141 atoms): 26 s on one H200.", "ωB97M-V single point, with a search for lower electronic states (141 atoms): 49 s on one H200.", "rev-vdW-DF2 single points on 4 structures in the DFT code, with a search for lower electronic states (144 atoms): 291 s on 16 vCPUs (AMD EPYC).", "optB88-vdW single points on 4 structures in the DFT code, with a search for lower electronic states (144 atoms): 381 s on 16 vCPUs (AMD EPYC).", "HSE06-D3(BJ) single points on 4 structures in the DFT code, with a search for lower electronic states (144 atoms): 93 s on one H200.", "ωB97M-V single points on 4 structures in the DFT code, with a search for lower electronic states (144 atoms): 212 s on one H200.", "rev-vdW-DF2 single points on 6 structures in the DFT code, with a search for lower electronic states (144 atoms): 484 s on 16 vCPUs (AMD EPYC).", "optB88-vdW single points on 6 structures in the DFT code, with a search for lower electronic states (144 atoms): 602 s on 16 vCPUs (AMD EPYC).", "HSE06-D3(BJ) single points on 6 structures in the DFT code, with a search for lower electronic states (144 atoms): 125 s on one H200.", "ωB97M-V single points on 6 structures in the DFT code, with a search for lower electronic states (144 atoms): 319 s on one H200.", "r²SCAN+rVV10 force constants by finite differences in the DFT code, 9 runs (129 to 144 atoms): 119 to 1,382 s each on 16 vCPUs (AMD EPYC).", "r²SCAN+rVV10 force constants by finite differences in the DFT code, 2 runs (3 to 15 atoms): 57 to 874 s each on 8 vCPUs (AMD EPYC)."]}